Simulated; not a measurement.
{"formula": "KMnW2O8", "space_group": "C2/m", "property": "magnetocrystalline anisotropy and orbital moments", "method": {"name": "r²SCAN with spin–orbit coupling, in the projected form, by second variation", "program": "dft", "known_error": "Our tests hardly cover such a crystal, and so don't give its error. r²SCAN has no unique form for spins that can tilt. On 60 random magnets with small cells, in the DFT code but with older PAW data and coarser k-meshes, the spin–orbit part in its multicollinear form, which we trust less, differed from the projected form's by a median of 21%, and had the other sign for 6. In the projected form, second variation came within 10% of self-consistent runs for 56 of the 58 of those that had both."}, "notes": ["These values belong to the calculated collinear order, which may well not be the real one, and another order would have others.", "With so heavy an element, second variation can be a third off a self-consistent result.", "None of the insulators with first-row d³ or high-spin d⁵ ions that we set against measurement had a measured anisotropy over 0.3 meV per magnetic atom. Where the calculated one was larger, PBE and r²SCAN have differed by as much as a factor of two or three.", "The anisotropy is for 0 K, and includes the dipolar energy. We haven't tested the orbital moments against measurements.", "An element's sites are numbered as they come in the structure.", "The remaining notes are on the crystal's structure and ground state.", "In our tests on oxides, the gap in r²SCAN with a U missed measured ones by 0.5 eV on average, and was about as often too wide as too narrow.", "r²SCAN+U can choose the wrong magnetic order, or give one to a crystal that really has none."], "caution": "Some of these results are doubtful; see the notes after them.", "structure": {"cell": {"a": 10.054, "b": 5.638, "c": 7.039, "beta": 93.36}, "sites": [["K", "2a", 0, 0, 0], ["Mn", "2c", 0, 0, 0.5], ["W", "4i", 0.3387, 0, 0.2519], ["O", "4i", 0.1757, 0, 0.3313], ["O", "4i", 0.3295, 0, 1.0042], ["O", "8j", 0.0723, 0.2367, 0.6699]], "relaxed_in": "r²SCAN+U (U = 1.7 eV on Mn and 3 eV on W)", "starting_structure": "a calculated one from the Open Quantum Materials Database"}, "values": {"anisotropy_constant_MJ_per_m3": 1.31, "anisotropy_energy_meV_per_magnetic_atom": 1.6, "easy_axis": "[1 0 −0.93]", "hard_axis": "[0.10 1 0.20]", "direction_is_clear_of_the_known_error": null, "orbital_moments_μB": {"spins along [1 0 −0.93]": {"Mn": -0.046}, "spins along [0.48 −0.44 1]": {"Mn": -0.015}}}, "ground_state": {"method": "r²SCAN+U", "program": "dft", "energy_above_hull_meV_per_atom": 59, "magnetic_order": "antiferromagnetic"}, "notes_on_the_results": {"notes": ["In the calculated order, spins are opposed in all of the Mn–Mn pairs at 5.64 Å and in half at 5.76 Å. The real crystal's pattern can be another.", "These values may be far off, even in sign, since it is an insulator whose Mn has 4 of one spin's d orbitals, and none of the other's, over 80% full.", "Spin–orbit coupling is added to the collinear state by second variation. In r²SCAN the spin moments within atomic spheres are Mn ±3.24, O1 ±0.04 μB. This calculation leaves out the U, so its moments and gap differ from the ground state's. Without spin–orbit coupling, and on a rough k-mesh, the gap is about 1.5 eV.", "The easiest direction comes out as [1 0 −0.93]. Spins along [0.48 −0.44 1] cost 1.62 meV per magnetic atom more, and along [0.10 1 0.20], the hardest, 1.69. The barrier between the first two is K = 1.31 MJ/m³. The order has less symmetry than the crystal, and this is for the domain whose spins are reversed by the shortest step along [110] and kept by that along [1 −1 0].", "In meV per magnetic atom, the energy along [0.48 −0.44 1] less that along [1 0 −0.93] is made of +1.62 from spin–orbit coupling in second variation and +0.00 from the dipolar fields between the atoms (without a sample's shape). Half the change in each element's spin–orbit energy is K +0.00, Mn +1.16, W +0.51, O −0.04. That splits what two elements cause together equally between them, and would add up to the first part if second order were exact.", "Orbital moments are means over a site's atoms, projected on orthogonalised (Löwdin) atomic orbitals, in second variation, and positive where parallel to the atom's spin.", "The dipolar part is summed over the spin density of the run without spin–orbit coupling. It leaves out each atom's field on itself, taking an atom to be all the points that lie nearest to it. With touching spheres as the atoms, it would be +0.02 meV per magnetic atom, in place of +0.00.", "In its projected form, r²SCAN sees the spin density only along the direction that is being tested, so a tilt of the spins away from that direction has no exchange field.", "The finest k-mesh has 192 points, with a smearing of 0.05 eV. The directions are compared by their free energies at that smearing. The PAW data and the cutoff, of 594 eV, are the defaults of the DFT code."]}, "run_times": {"this_property": ["r²SCAN single point (24 atoms, 24 k-points, spin-polarised): 30 s on 4 vCPUs (Intel Xeon).", "NumPy and SciPy, dipolar sum over the spin density: 21 s on 4 vCPUs (Intel Xeon).", "r²SCAN single point with force-theorem magnetic anisotropy, continued from the converged state, 2 runs (24 atoms, 24 k-points, spin-polarised): 2.2 min and 8.4 min (192-point k-mesh for the non-self-consistent bands) on 4 vCPUs (Intel Xeon).", "Together these used 46 vCPU-minutes."]}}